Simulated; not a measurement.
{"formula": "Sr4Rh", "space_group": "Cmmm", "property": "orbital make-up of the electronic states", "method": {"name": "r²SCAN+rVV10, with Löwdin's projections of the states", "program": "our DFT code", "known_error": "In our tests on 61 crystals, our DFT code and VASP agreed within 0.05 eV on a centre and 1 point on a share nine times in ten, but another choice of orbitals often changes a share by 10 to 60% of itself, and typically moves a centre by 0.1 eV, or by 0.3 for an early metal's d and 0.7 for a metal's p."}, "notes": ["Our DFT code projects the states on free atoms' orbitals, made orthogonal by Löwdin's method, and our own script averages over energy, so counts and shares are approximate.", "A shell's centre is the mean energy of the middle 80% of its filled states, over all its element's atoms, and its marks are the means around their 10% and 90% points. Its count includes its share of the bonds, so a formally empty shell has one too.", "Energies are from the Fermi level, and states are counted down to −12 eV. A shell may have gaps between its marks, so its centre is a mean and needn't be a level. Weight in a distant band can pull a mark far out, and the centre too.", "Densities of states are of both spins, and are converged to about 5%, except beside narrow peaks and in dips. Those at the Fermi level are averaged over about 0.1 eV, so beside a steep edge they take in its tail.", "The rest of the states lies in shells that aren't named, such as most elements' outer s, or in no orbital, as between the atoms. Most metals' empty p shells aren't projected on, so their neighbours' counts and shares take in part of that weight.", "The empty d shell of Sr is projected on for the shares, and not for the counts.", "The d shell of Sr is wide enough to take in part of the neighbours' states, so its weight at the Fermi level can be too high."], "caution": "The crystal's structure or ground state is in some doubt; see the notes after the results.", "structure": {"cell": {"a": 8.633, "b": 11.581, "c": 4.402}, "sites": [["Sr", "4g", 0.2722, 0, 0], ["Sr", "4j", 0, 0.2513, 0.5], ["Rh", "2c", 0.5, 0, 0.5]], "relaxed_in": "r²SCAN+rVV10", "starting_structure": "a calculated one from the Open Quantum Materials Database"}, "values": {"filled_shells": {"Rh 4d": {"electrons_per_atom": 9.2, "centre_eV": -1.66, "lower_mark_eV": -1.9, "upper_mark_eV": -1.3}}, "states_at_the_fermi_level_per_eV_per_atom": 0.62, "mean_states_per_eV_per_atom_in_ranges_from_the_fermi_level": {"−1.5 to 0 eV": 0.81, "−0.3 to 0 eV": 0.77, "0 to 0.3 eV": 0.67, "0 to 1.5 eV": 0.95}, "shares_at_the_fermi_level_percent": {"Sr 4d": 74, "Rh 4d": 4, "the rest": 22}, "states_at_the_fermi_level_per_eV_per_atom_of_its_element": {"Sr 4d": 0.57, "Rh 4d": 0.13}}, "ground_state": {"method": "r²SCAN+rVV10", "program": "our DFT code", "energy_above_hull_meV_per_atom": 17, "magnetic_order": "none"}, "notes_on_the_results": {"notes": ["Within 1.5 eV of the Fermi level the density of states, per eV and atom and averaged over about 0.1 eV, is highest (3.09) at the lower end of that range. Within 1.5 eV of the Fermi level it is lowest (0.54) at −1.05 eV.", "The remaining notes are on the crystal's structure and ground state.", "The crystal's relaxation moved far from the starting structure.", "The crystal's relaxation began in space group P2/m with 5 atoms in the primitive cell, and ended within 0.03 Å of the higher symmetry of space group Cmmm.", "Another structure of this formula, one from OQMD in space group Cmce, lies 12 meV per atom below the crystal."]}, "run_times": {"this_property": ["Our DFT code, r²SCAN+rVV10 single point with density of states, 2 runs (5 atoms, 200 k-points, 1,500-point k-mesh for the density of states): 15 to 23 s each on 16 vCPUs.", "Of these, the runs added for the analysis of the shells (methods run: r²SCAN+rVV10) used 4.0 vCPU-minutes.", "Of these, the runs added for the analysis of the Fermi level (methods run: r²SCAN+rVV10) used 6.1 vCPU-minutes.", "A calculation may also rest on runs that weren't added for it."]}}